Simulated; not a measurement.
{"material": "amorphous Al₆₈Mg₂₃B₉ oxynitride with 9% N", "nominal_atomic_percent": {"Al": 29.24, "B": 3.87, "Mg": 9.89, "N": 5.13, "O": 51.87}, "how_its_cells_were_made": "The learned potential PET-MAD-S 1.6 cooled 6 melts of about 100 atoms (starting temperature 3200 to 3800 K) at 89 to 100 K/ps, with its pressure corrected to DFT's, to 45% of their starting temperature, and then to 300 K in a few ps. VASP, in r²SCAN+rVV10 without spin, then relaxed each glass's atoms and volume at 0 K. Springs kept the hot anions from pairing. So fast a quench leaves more disorder than a real glass has, and the composition may really crystallise or unmix.", "cells": 6, "density": {"method": "The volume that VASP's r²SCAN+rVV10 gave after the learned potential's quench.", "known_error": "It was 4% from the measured density (root mean square) in 45 oxide glasses and dense films.", "g_per_cm3": 2.96}, "thermal_conductivity": {"method": "Calculated by the harmonic theory of Allen and Feldman, in r²SCAN+rVV10 without spin, by our plane-wave PAW DFT code. That relaxed each cell's atoms again at its volume, to 0.003 eV/Å, and found its force constants by perturbation theory, at 500 eV and Γ. They were interpolated to 4×4×4 wavevectors, with the long-ranged forces of the Born charges. A mode's diffusivity sums its couplings to the others by the heat flux, and we gave that sum's delta function a Gaussian's standard deviation of 1.5 meV, which is four spacings of the lower half of the modes. The modes have Bose–Einstein statistics, and the structure is frozen at every temperature. Anharmonicity, the long free paths of sound waves, any electrons' heat and a film's interfaces are left out.", "known_error": "It usually reads low, and it failed its check on films. For about 55 bulk oxide glasses at room temperature, it gave a median 0.8 of the measured value, and 0.65 to 1.1 for eight in ten. About a quarter of those were measured as diffusivities, which we multiplied by our own heat capacities. For 19 oxide and nitride films the median was 0.8 too, but that range was 0.5 to 1.6, and it predicted the changes between one laboratory's films no better than assuming none. In–Zn and In–Ga–Zn oxides read 0.45 to 0.75, and no oxide of Hf or Zr could be checked. Other temperatures are nearly unchecked, and the cold values can be much lower still, as Si₃N₄'s was at 100 K.", "numerical_tests": "In tests on three to fourteen oxide cells each, other k-points, a higher cutoff or HSE06 moved the value at 300 K by under 2%. Twice the atoms moved Al₂O₃'s by 2%, and SiO₂'s by −1 ± 8%. VASP's force constants, with our own sum, agreed within 3% in two cells.", "at_300_k_w_per_m_k": 1.38, "its_standard_error_over_the_cells": 0.02, "by_cell_at_300_k_w_per_m_k": {"1": 1.33, "2": 1.35, "3": 1.36, "4": 1.44, "5": 1.35, "6": 1.46}, "thermal_diffusivity_at_300_k_mm2_per_s": 0.573, "by_temperature_w_per_m_k": {"100 K": 0.559, "150 K": 0.87, "200 K": 1.1, "250 K": 1.26, "300 K": 1.38, "400 K": 1.53, "500 K": 1.62, "600 K": 1.67}}, "minimum_thermal_conductivity": {"method": "Cahill and Pohl's formula, for comparison, with the speeds of sound from Voigt's averages of VASP's r²SCAN+rVV10 elastic constants. For those a learned potential proposed how the ions follow a strain.", "known_error": "For about 75 oxides and nitrides, the value at 300 K was a median 1.0 times the measured one, and 0.7 to 1.6 for eight in ten. Such cells' Young's moduli average about a fifth under the measured ones, so the speeds are probably a tenth low.", "longitudinal_and_transverse_speeds_km_per_s": [7.79, 4.26], "at_300_k_w_per_m_k": 1.4, "at_high_temperature_w_per_m_k": 1.8}, "thermodynamics": {"method": "Our harmonic sums over the same r²SCAN+rVV10 modes of our DFT code, at constant volume.", "known_error": "They weren't checked against measurements. They leave out anharmonicity, expansion, the glass transition and the configurational entropy.", "heat_capacity_j_per_g_k": {"100 K": 0.244, "150 K": 0.424, "200 K": 0.582, "250 K": 0.711, "300 K": 0.814, "400 K": 0.957, "500 K": 1.05, "600 K": 1.1}, "vibrational_entropy_at_300_k_j_per_k_and_mole_of_atoms": 13.6, "zero_point_energy_mev_per_atom": 91.7}, "vibrations": {"method": "Our sums over the same harmonic r²SCAN+rVV10 modes and Allen–Feldman diffusivities of our DFT code, with the cells pooled. A participation ratio is 1 where all atoms share a mode's energy equally.", "known_error": "They weren't checked against measurements. In four cells of various glasses, VASP's wavenumbers agreed within about 5 cm⁻¹ (root mean square). So small a cell describes the lowest band poorly, and overstates a localised mode's participation ratio.", "columns": ["per cent of the modes", "their mean diffusivity in mm²/s", "per cent of the conductivity at 300 K", "their mean participation ratio at Γ", "per cent of the infrared intensity at Γ, by the Born charges of every cell"], "by_wavenumber_per_cm": {"0 to 100": [2.6, 1.253, 8.9, 0.3, 0.5], "100 to 200": [11.3, 0.771, 22.6, 0.46, 2.5], "200 to 300": [14.9, 0.688, 24.7, 0.48, 4.7], "300 to 400": [14.5, 0.616, 19.3, 0.48, 8.1], "400 to 500": [12.0, 0.494, 11.1, 0.45, 10.6], "500 to 600": [10.7, 0.354, 6.0, 0.39, 12.1], "600 to 700": [9.9, 0.249, 3.1, 0.32, 16.4], "700 to 800": [9.7, 0.242, 2.4, 0.26, 19.0], "800 to 900": [7.6, 0.238, 1.5, 0.21, 11.8], "900 to 1000": [3.8, 0.187, 0.5, 0.1, 4.5], "1000 to 1100": [0.7, 0.043, 0.0, 0.03, 0.8], "1100 to 1200": [0.5, 0.046, 0.0, 0.04, 1.5], "1200 to 1300": [0.6, 0.078, 0.0, 0.03, 2.6], "1300 to 1400": [0.7, 0.057, 0.0, 0.02, 3.0], "1400 to 1500": [0.4, 0.048, 0.0, 0.02, 2.1]}}, "dielectric_response": {"method": "Perturbation theory in r²SCAN+rVV10 by our DFT code, on a shifted 2×2×2 mesh, with the ions' part from the harmonic modes at Γ. One soft mode can dominate that part in a cell, so these are medians over every cell.", "known_error": "These weren't themselves checked against measurements. In 356 oxide cells both constants were a median 2% above those of a method in VASP, whose static constant erred by about 25% against measured oxides. That one was 1.6 to 1.8 times too high for five of nine films with much La or Zr, and only 0.4 to 0.6 of the four highest measured constants, those of Nb₂O₅, SrTa₂O₆, LaLuO₃ and a bismuth borate.", "electronic_dielectric_constant": 2.86, "static_dielectric_constant": 8.6, "mean_born_charges_e": {"Al": 2.65, "B": 2.03, "Mg": 2.03, "N": -2.09, "O": -1.83}}, "run_times": ["r²SCAN+rVV10 relaxation, perturbation theory with a field and Allen–Feldman sums in our DFT code, 6 runs (100 to 102 atoms): 308 to 396 s each on 16 vCPUs (AMD EPYC)."]}